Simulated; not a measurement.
{"formula": "TaVMn2", "space_group": "P4/mmm", "property": "orbital make-up of the electronic states", "method": {"name": "r²SCAN, with Löwdin's projections of the states", "program": "our DFT code", "known_error": "In our tests on 61 crystals, our DFT code and VASP agreed within 0.05 eV on a centre and 1 point on a share nine times in ten, but another choice of orbitals often changes a share by 10 to 60% of itself, and typically moves a centre by 0.1 eV, or by 0.3 for an early metal's d and 0.7 for a metal's p."}, "notes": ["Our DFT code projects the states on free atoms' orbitals, made orthogonal by Löwdin's method, and our own script averages over energy, so counts and shares are approximate.", "A shell's centre is the mean energy of the middle 80% of its filled states, over all its element's atoms, and its marks are the means around their 10% and 90% points. Its count includes its share of the bonds, so a formally empty shell has one too.", "Energies are from the Fermi level, and states are counted down to −12 eV, or −17 for Ta 5d and V 3d. A shell may have gaps between its marks, so its centre is a mean and needn't be a level. Weight in a distant band can pull a mark far out, and the centre too.", "Densities of states are of both spins, and are converged to about 5%, except beside narrow peaks and in dips. Those at the Fermi level are averaged over about 0.1 eV, so beside a steep edge they take in its tail.", "The rest of the states lies in shells that aren't named, such as most elements' outer s, or in no orbital, as between the atoms. Most metals' empty p shells aren't projected on, so their neighbours' counts and shares take in part of that weight.", "These states are calculated without spin–orbit coupling, which would split Ta 5d."], "values": {"filled_shells": {"Ta 5d": {"electrons_per_atom": 4.1, "centre_eV": -2.99, "lower_mark_eV": -4.7, "upper_mark_eV": -1.3}, "V 3d": {"electrons_per_atom": 3.9, "centre_eV": -2.32, "lower_mark_eV": -4.0, "upper_mark_eV": -1.1}, "Mn 3d": {"electrons_per_atom": 6.0, "centre_eV": -2.01, "lower_mark_eV": -3.8, "upper_mark_eV": -0.8}}, "states_at_the_fermi_level_per_eV_per_atom": 0.25, "mean_states_per_eV_per_atom_in_ranges_from_the_fermi_level": {"−1.5 to 0 eV": 1.06, "−0.3 to 0 eV": 0.19, "0 to 0.3 eV": 0.29, "0 to 1.5 eV": 1.38}, "shares_at_the_fermi_level_percent": {"Mn 3d": 43, "V 3d": 19, "Ta 5d": 13, "the rest": 25}, "states_at_the_fermi_level_per_eV_per_atom_of_its_element": {"Ta 5d": 0.13, "V 3d": 0.19, "Mn 3d": 0.21}}, "structure": {"cell": {"a": 2.958, "c": 5.909}, "sites": [["Ta", "1a", 0, 0, 0], ["V", "1b", 0, 0, 0.5], ["Mn", "2h", 0.5, 0.5, 0.2628]], "relaxed_in": "r²SCAN", "starting_structure": "a calculated one from the Alexandria database"}, "ground_state": {"method": "r²SCAN", "program": "our DFT code", "energy_above_hull_meV_per_atom": 88, "magnetic_order": "none"}, "notes_on_the_results": {"notes": ["Within 1.5 eV of the Fermi level the density of states, per eV and atom and averaged over about 0.1 eV, is highest (2.93) at +1.20 eV. Within 1.5 eV of the Fermi level it is lowest (0.18) at −0.15 eV."]}, "run_times": {"this_property": ["Our DFT code, r²SCAN single point with density of states (4 atoms, 864 k-points, 5,324-point k-mesh for the density of states): 21 s on 4 vCPUs (AMD EPYC)."]}}